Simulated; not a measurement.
{"formula": "MgZr6Zn5", "space_group": "Immm", "property": "relaxed structure and formation energy", "method": {"name": "r²SCAN", "program": "dft", "known_error": "On alloys and other crystals with few anions or none in our tests, it missed measured formation enthalpies by 0.05 eV per atom and volumes by 1.5% on average. Its competing phases and elements may have used any of our builds. Put on one zero, their energies agreed within 0.13 meV per atom in nine of ten, but about one magnetic run in fifty ended in another state."}, "notes": ["A learned potential took the relaxation's first steps, and DFT finished it. No distortion of lower symmetry was looked for, except any that an order of spins or orbitals brings, so the crystal may be unstable against one.", "The hull is built from a list of measured and predicted phases of these elements, in the same method. Most of those were relaxed by a learned potential and then loosely by DFT, which in a few left the potential's cell as it was.", "In our tests the cohesive energies of 22 transition metals missed by 0.4 eV per atom on average, and a compound carries its elements' errors in proportion.", "The states at the Fermi level are averaged over about 0.1 eV.", "A label such as Zr1 counts that element's sites, in the structure's order.", "The formation energy is relative to hcp Mg, ω-Zr (lower in r²SCAN than its usual form) and hcp Zn.", "Our list of phases has no other structure of this formula, so none was compared."], "values": {"formation_energy_eV_per_atom": -0.245, "energy_above_hull_meV_per_atom": 28, "cohesive_energy_eV_per_atom": 3.85, "band_gap_eV": 0.0, "states_at_fermi_level_per_eV_per_atom": 0.22, "unenhanced_sommerfeld_coefficient_mJ_per_K2_per_mol_of_atoms": 0.51, "density_g_per_cm3": 6.6, "volume_Å3_per_atom": 18.85, "magnetic_order": "none", "dimensions_of_bonding": 3, "is_polar": false, "nearest_neighbours_Å": {"Zr–Zn": 2.85, "Mg–Zr": 2.94}, "neighbours": {"Mg": "8 Zr (4 at 2.94 and 4 at 2.97 Å) and 6 Zn (4 at 3.27 and 2 at 3.36 Å)", "Zr1": "6 Zn (2 at 2.85, 2 at 2.86 and 2 at 2.87 Å), 2 Mg at 2.94 Å and 6 Zr (1 at 3.22, 4 at 3.39 and 1 at 3.51 Å)", "Zr2": "7 Zn at 2.87 to 2.94 Å, 1 Mg at 2.97 Å and 6 Zr at 3.27 to 3.43 Å", "Zn1": "8 Zr (4 at 2.86 and 4 at 2.93 Å), 4 Zn at 3.35 Å and 2 Mg at 3.36 Å", "Zn2": "8 Zr (4 at 2.87 and 4 at 2.88 Å) [cube]", "Zn3": "8 Zr (2 at 2.85, 4 at 2.93 and 2 at 2.94 Å) and 2 Mg at 3.27 Å"}, "lowest_mixture_of_other_formulas": [{"formula": "ZrZn", "space_group": "Pm-3m", "share_of_atoms": 0.833, "formation_energy_eV_per_atom": -0.322, "structure_is_from": "the Materials Project"}, {"formula": "MgZr", "space_group": "P4/nmm", "share_of_atoms": 0.167, "formation_energy_eV_per_atom": -0.023, "structure_is_from": "OQMD"}], "energy_above_that_mixture_meV_per_atom": 28}, "structure": {"cell": {"a": 4.73, "b": 6.727, "c": 14.216}, "sites": [["Mg", "2a", 0, 0, 0], ["Zr", "4h", 0, 0.2394, 0.5], ["Zr", "8l", 0, 0.2546, 0.1707], ["Zn", "2d", 0.5, 0, 0.5], ["Zn", "4i", 0, 0, 0.333], ["Zn", "4j", 0.5, 0, 0.1584]], "relaxed_in": "r²SCAN", "before_relaxation": {"source": "a calculated one from the Alexandria database", "space_group": "Immm", "cell": {"a": 4.758, "b": 6.751, "c": 14.3}, "sites": [["Mg", "2a", 0, 0, 0], ["Zr", "4h", 0, 0.2394, 0.5], ["Zr", "8l", 0, 0.2546, 0.1707], ["Zn", "2d", 0.5, 0, 0.5], ["Zn", "4i", 0, 0, 0.3329], ["Zn", "4j", 0.5, 0, 0.1587]]}}, "notes_on_the_results": {"notes": ["No lower state came from starting with parallel spins."]}, "run_times": {"relaxation_and_ground_state": ["The learned potential PET-MAD, first guess at the structure, which DFT may not use (12 atoms): 17 s on 4 vCPUs (AMD EPYC).", "r²SCAN single point, 4 runs (12 atoms): from 9 s (144 k-points, light settings) to 20 s (144 k-points, spin-polarised, light settings) on 4 vCPUs (AMD EPYC), summing to 63 s.", "r²SCAN single point (12 atoms, 432 k-points): 7 s on 16 vCPUs (AMD EPYC).", "r²SCAN relaxation (12 atoms, 200 k-points, 4 steps): 9 s on 16 vCPUs (AMD EPYC).", "r²SCAN single point with band energies, 3 runs (12 atoms, 192 k-points): from 9 s (bands at 55 k-points) to 23 s (bands at 590 k-points) on 16 vCPUs (AMD EPYC), summing to 47 s.", "r²SCAN single point with band energies (12 atoms, 192 k-points, bands at 33 k-points): 17 s on 4 vCPUs (AMD EPYC).", "Together these used 23 vCPU-minutes."]}}